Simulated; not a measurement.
{"formula": "NbIr", "space_group": "P4/mmm", "property": "the elastic constants, and the bulk, shear and Young's moduli", "method": {"name": "small strains, starting from the crystal as relaxed in SCAN", "program": "VASP 6.6.1", "run_in": "SCAN", "as_run": ["VASP strained the relaxed crystal, in SCAN."], "in_general": "The cell is strained slightly along each independent direction, its atoms are relaxed, and the elastic constants are read from the stresses, in the ground state's own method and magnetic order. The moduli are Hill's means for a dense polycrystal at 0 K. They say how a perfect crystal gives at first, and nothing of when it yields or breaks. Our DFT code, VASP or ABINIT gives the forces and stresses, and our own scripts fit the constants to them. Outside our DFT code they also relax the atoms, and they correct VASP's stress for its cutoff."}, "notes": ["VASP strained the relaxed crystal, in SCAN."], "values": {"bulk_modulus_in_GPa": 292, "shear_modulus_in_GPa": 115, "Young's_modulus_in_GPa": 304}, "structure": {"cell": {"a": 2.848, "c": 3.847}, "sites": [["Nb", "1a", 0, 0, 0], ["Ir", "1d", 0.5, 0.5, 0.5]], "relaxed_in": "SCAN", "starting_structure": "a measured one from the Crystallography Open Database"}, "notes_on_the_results": {"notes": ["Elastic constants in GPa (atoms relaxed under strains of about 2%, x along a and y in the plane of a and b): C₁₁ = 470, C₁₂ = 170, C₁₃ = 212, C₃₃ = 508, C₄₄ = 138, C₆₆ = 54.5.", "A polycrystal, by Hill's mean: bulk modulus 292 GPa, shear modulus 115 GPa, Young's modulus 304 GPa, Poisson's ratio 0.33."]}, "run_times": {"this_calculation": ["The learned potential PET-OMat, finite-difference Hessian to precondition DFT's relaxation, 4 runs (2 atoms): 1 s each on 4 vCPUs (AMD EPYC), summing to 4 s.", "VASP, SCAN relaxation in a fixed cell for the elastic constants, 3 runs (2 atoms, 17,661 k-points, 1 step): 3.2 to 11 min each on 32 vCPUs, summing to 22 min.", "VASP, SCAN relaxation in a fixed cell for the elastic constants (2 atoms, 17,661 k-points, 1 step): 6.0 min on 16 vCPUs (AMD EPYC).", "Together these used 14 vCPU-hours."]}}